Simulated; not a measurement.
{"title": "A matched pair for the selective deposition of Mo: MoCl₅, with aniline as the inhibitor, on Mo(110) and on HfO₂", "precursor": "MoCl₅ [molybdenum pentachloride]", "inhibitor": "aniline", "co-reactant": "H₂ [hydrogen]", "series": ["Selective deposition: each precursor, after aniline, on two surfaces. The first is bare Mo(110), and the second is amorphous HfO₂ with 6.7 OH per nm²", "Selective deposition: MoCl₅ [molybdenum pentachloride], after each inhibitor, on two surfaces. The first is bare Mo(110), and the second is amorphous HfO₂ with 6.7 OH per nm²", "Selective deposition: MoCl₅ [molybdenum pentachloride], after aniline, on two surfaces. The first is bare Mo(110), and the second is each member in turn"], "method": "Plane-wave PAW DFT, on periodic slabs. Learned potentials quenched any glass and proposed the poses and paths, and r²SCAN+rVV10 refined the lowest, so it gives the structures, bond lengths and charges. The other functionals' energies are single points on those structures, with hybrids only where the slab has a gap. A lower pose or path may exist, and only a few sorts of first reaction were searched. On a layer those were up to three sorts at what is left of the surface, and one attack on the inhibitor.", "known_errors": "Such calculations failed our test of whether they predict a measured selectivity. A kinetic rule, which we fixed beforehand, turned their energies into a call of growth on one surface, on the other, or with no selectivity. It was right for 22 of 50 published cases (44%), where always saying “no selectivity” is right for 25. Of the 25 selective cases it got 6 and had 3 backwards, and it called 9 of the other 25 selective. Where all the functionals agreed it was right for 19 of 38. On 24 further cases it got 11, as does that same guess. This tests the slabs, the energies and that rule together, and says nothing of any one energy's accuracy. The simpler comparisons of rates that are given here weren't tested themselves, and neither they nor the methods' agreement should be read as a forecast of whether or where a film grows. Each surface is one small, ideal patch, which is taken to stay as it is. A rate is that of the most reactive site that was found, however scarce, so a face with few such sites can seem as reactive as one with many. Steps, grain boundaries, dirt, later reactions, the precursor's decomposition in the gas and the growth of nuclei are left out, so a ratio of first steps' rates isn't a film's selectivity. This method's transition states missed our check against measurements: r²SCAN+rVV10 put 18 of 19, mostly of small molecules on silicon and metals, lower against the gas than experiments do, and was off by 0.38 eV on average (76% of their mean size, or 3.7 decades in a rate at 250 °C), and rev-vdW-DF2 by 0.30 eV (59%). A second check judged r²SCAN+rVV10's mean errors by pass marks that we fixed beforehand. Its measurements are mostly of small molecules, and its desorptions mostly of weakly bound ones, near 200 K. The 55 free-energy barriers to desorption from metals were 22% off, mostly too high, which passes, but is no better than guessing one value for all (rev-vdW-DF2 was 30% off, mostly too low, and misses). Without Au and Ag r²SCAN+rVV10's error is 32%, which would miss. The 31 on bare oxides and graphite were 18% off, which passes (rev-vdW-DF2 was 29% off, and misses). The 20 prefactors of desorption were 1.5 decades off, mostly too high, which only just passes, but is no better than guessing one value for all. The 16 free-energy barriers to a first reaction on metals were 26% off, mostly too low, which misses (rev-vdW-DF2 was 26% off, mostly too low, and misses). The 14 free-energy barriers to a layer's decomposition on metals were 51% off, mostly too high, which misses, and is no better than guessing one value for all (rev-vdW-DF2 was 50% off, and misses). The worst was four times too high, in a perfect layer that left its fragments no free site, and 3 more layers gave no value. The 10 chances that a precursor reacts at a collision were 4.2 decades off, too high in 8, which misses, and is no better than guessing one value for all (rev-vdW-DF2 was 4.0 decades off, too high in 8, and misses). About half of those references are our estimates from the dose that saturates a face, whereas the calculation is for its best site. The 12 chances that H₂ or CH₄ reacts at a collision with a metal were 1.6 decades off, too high in 12, which passes (rev-vdW-DF2 was 1.0 decades off, too high in 10, and passes). The 43 full layers' densities were 27% off, which misses. On metals the outcome was right for 42 of 43 molecules that react on heating, and 18 of 27 that leave whole, which misses. Another 5 of its slowest cases hadn't ended. No rate was checked for a precursor of Mo, Ru or Hf, on a native oxide, or for any precursor on a layer.", "definitions": "Energies are electronic ones, in eV, with no zero-point term. A binding energy, a top and a reaction energy count from the surface and the molecule apart, and are negative where they lie lower. A reaction's top is its highest saddle, or what stands in for one, and its products may lie higher still. Its barrier is that top above the whole molecule's bound state, as it's given. No barrier was searched between that state and the gas or a path's start, so the desorption barrier is taken as the binding's size. A reaction's values are those of the site where its path was followed, and its product may lie lower at another. A table of the fastest reaction's rates takes each method's own fastest at each temperature. But on a layer each reaction's way in from the gas was followed too, and gives the top where it's the harder step. A layer's loss counts from the intact layer, with any co-reactant apart. It's that of one of the better-held molecules, so a weaker one may go sooner, and the last ones later. A method that has no value for it is given r²SCAN+rVV10's in the fates. Those and the uptakes are a freshly dosed layer's, before any co-reactant. A star marks what is bound to the surface, and ·H a molecule or ligand that has taken up a hydrogen.", "rates": {"about": "Rates are by transition-state theory, from each named method's energies on r²SCAN+rVV10's structures, with a value for each temperature. The spread is the range of the methods' logarithms. rev-vdW-DF2 and optB88-vdW are close kin, so their agreement shows little. Gases are ideal, with their translation, rigid rotation, symmetry number and spin. Calculated vibrations are r²SCAN+rVV10's harmonic ones, of the whole molecule and of the surface's light atoms that it engages. A small imaginary one counts as real, and any under 50 cm⁻¹ is raised to that. Vibrations from the clean face are r²SCAN+rVV10's harmonic ones for the same sort of state without the inhibitor, so they leave out any entropy that crowding takes. Estimated vibrations come from a rule of ours, which turns a gas's rigid motions into soft vibrations and is fitted to calculated ones, so their prefactors are only typical ones. On 919 calculated states, most of them outside that fit, it misses the free energy's thermal part by 12% on average (about 13-fold in a rate at 280 °C), and by far more with bulky ligands, so it's shifted to match a like calculated state where there is one. Every site is taken to cover 0.2 nm², to match the calculated one, to ignore its neighbours and to trap each molecule that strikes it while it's empty. Desorption follows from that by detailed balance. “At once” marks a constant over kT/h, about 10¹³ s⁻¹, where this theory fails and no spread is given. A reaction's rate is how fast an unreacted site is converted for good, if that were its only reaction. A product can fall back until its by-product leaves, or until a further step uses it up, which is assumed to take a second. Only the time that a site spends unreacted is counted, so a rate can exceed that step's. A reaction with no barrier, whose product lies below the bound molecule, is taken straight from the gas, with no wait as that molecule, so its rate is an upper limit. A layer's group that leaves as a molecule counts as lost only once it's in the gas. An H atom that splits off an arriving molecule on a metal is assumed not to return. The rate includes the wait for a molecule, so it can't exceed the collisions, and methods that all reach that limit may still differ on the barrier. Tunnelling, other conformers and a weakly bound molecule's free gliding are left out, so the spread isn't the whole error. These are single steps on an ideal face, and not rates of growth.", "celsius": [250, 400, 550], "pressures_Pa": {"precursor": 10, "inhibitor": 100, "co-reactant": 100}}, "surfaces": {"Mo(110)": {"is": "bare Mo(110)", "work_function_eV": {"r²SCAN+rVV10": 4.74}}, "HfO₂": {"is": "amorphous HfO₂ with 6.7 OH per nm²", "note": "This is one patch of 1.2 nm² of one glass, whose sites differ from each other and from other patches'.", "slab's_band_edges_from_the_vacuum_eV": {"r²SCAN+rVV10": {"highest_filled": -5.69, "lowest_empty": -1.4}, "HSE06-D3(BJ)": {"highest_filled": -6.39, "lowest_empty": -1.07}}}}, "precursor_on_the_clean_surfaces": {"Mo(110)": {"doubts": ["Some of these results are doubtful; see the notes after them."], "whole_molecule": {"held_by": "4 bonds between its Mo and the face's Mo and 8 bonds between its Cl and the face's Mo", "shortest_distances_Å": {"its Mo to the face's Mo": 2.58, "its Cl to the face's Mo": 2.41}, "its_most_stretched_bond": "Mo–Cl, by 16%", "bader_charge_of_the_bound_molecule_e": -1.8, "binding_energy_eV": {"r²SCAN+rVV10": -6.78, "rev-vdW-DF2": -6.31, "optB88-vdW": -6.23, "spread": "0.55 eV (8%)"}, "vibrations": "calculated", "desorption": {"log10_prefactor_per_second_at_400_C": 17.4, "log10_rate_constant_per_second": {"r²SCAN+rVV10": [-46.6, -32.3, -23.3], "rev-vdW-DF2": [-42.0, -28.8, -20.4], "optB88-vdW": [-41.3, -28.2, -19.9], "spread": [5.3, 4.1, 3.4]}}}, "fastest_reaction_by_r²SCAN+rVV10_at_400_C": {"equation": "MoCl₅ → MoCl₄* + Cl*", "doubts": ["Some of these results are doubtful; see the notes after them."], "sort": "scission of its Mo–Cl bond", "bader_charge_of_the_gas's_atoms_at_its_end_e": -2.19, "reaction_energy_eV": {"r²SCAN+rVV10": -7.56, "rev-vdW-DF2": -6.98, "optB88-vdW": -6.85, "spread": "0.71 eV (9%)"}, "vibrations": "calculated", "notes_on_the_results": {"doubts": ["No barrier was found on the path to its product, so its rate is an upper limit."]}}, "notes_on_the_results": {"doubts": ["The search for poses also met a reacted state (MoCl₅ → MoCl₃* + Cl* + Cl*) at about -7.7 eV in r²SCAN+rVV10, below the bound molecule and every product on the surface that is given. No path to it is given, so the molecule may be held more firmly than these values and rates suggest."]}}, "HfO₂": {"doubts": ["Some of these results are doubtful; see the notes after them."], "whole_molecule": {"held_by": "1 bond between its Mo and the face's O, 2 bonds between its Cl and the face's Hf and 2 hydrogen bonds between its Cl and the face's H", "shortest_distances_Å": {"its Mo to the face's O": 1.77, "its Cl to the face's Hf": 2.7, "its Cl to the face's H": 2.26}, "its_most_stretched_bond": "Mo–Cl, by 14%", "bader_charge_of_the_bound_molecule_e": -0.58, "binding_energy_eV": {"r²SCAN+rVV10": -2.93, "rev-vdW-DF2": -2.46, "optB88-vdW": -2.71, "HSE06-D3(BJ)": -3.1, "ωB97M-V": -3.12, "spread": "0.66 eV (23%)"}, "vibrations": "calculated", "desorption": {"log10_prefactor_per_second_at_400_C": 17.8, "log10_rate_constant_per_second": {"r²SCAN+rVV10": [-9.3, -3.2, 0.6], "rev-vdW-DF2": [-4.7, 0.4, 3.5], "optB88-vdW": [-7.1, -1.5, 2.0], "HSE06-D3(BJ)": [-10.8, -4.4, -0.4], "ωB97M-V": [-11.0, -4.6, -0.5], "spread": [6.3, 5.0, 4.0]}}}, "fastest_reaction_by_r²SCAN+rVV10_at_400_C": {"equation": "O–H* + MoCl₅ → O–MoCl₄* + HCl", "doubts": ["Some of these results are doubtful; see the notes after them."], "sort": "exchange of its Cl with the face's O–H", "lengths_at_its_top_Å": {"O–H, parting": 2.71, "H–Cl, forming": 1.29, "Mo–O, forming": 1.71}, "reaction_energy_with_the_by_product_in_the_gas_eV": {"r²SCAN+rVV10": -1.57, "rev-vdW-DF2": -1.34, "optB88-vdW": -1.49, "HSE06-D3(BJ)": -1.96, "ωB97M-V": -1.87, "spread": "0.62 eV (39%)"}, "the_same_with_the_product_settled_to_a_lower_form_which_the_rates_do_not_use_eV": {"r²SCAN+rVV10": -2.19, "rev-vdW-DF2": -1.84, "optB88-vdW": -2.0, "HSE06-D3(BJ)": -2.39, "ωB97M-V": -2.46, "spread": "0.62 eV (28%)"}, "desorption_barrier_of_the_by_product_eV": {"r²SCAN+rVV10": 0.6, "rev-vdW-DF2": 0.53, "optB88-vdW": 0.63, "HSE06-D3(BJ)": 0.62, "ωB97M-V": 0.54, "spread": "0.10 eV (17%)"}, "vibrations": "calculated and estimated", "notes_on_the_results": {"doubts": ["Its saddle is very loose, or another motion's."]}}, "other_reactions": [{"r²SCAN+rVV10": {"reaction_energy_eV": -3.57}}], "notes_on_the_results": {"doubts": ["The face has rearranged under the bound molecule, in that 1 of its Hf–O and 1 of its O–H bonds parted. The binding includes that, and no barrier to it was searched for.", "D3's coefficients for Mo switch near these structures, by a step of about 0.10 eV for each such atom, so HSE06-D3(BJ)'s values are less sure."]}}}, "inhibitor_on_the_clean_surfaces": {"Mo(110)": {"whole_molecule": {"held_by": "10 bonds between its C and the face's Mo and 1 bond between its N and the face's Mo", "shortest_distances_Å": {"its C to the face's Mo": 2.2, "its N to the face's Mo": 2.3}, "its_most_stretched_bond": "C–C, by 5%", "binding_energy_eV": {"r²SCAN+rVV10": -3.47, "rev-vdW-DF2": -3.16, "optB88-vdW": -2.94, "spread": "0.53 eV (15%)"}, "vibrations": "calculated", "desorption": {"log10_prefactor_per_second_at_400_C": 18.8, "log10_rate_constant_per_second": {"r²SCAN+rVV10": [-14.3, -6.9, -2.2], "rev-vdW-DF2": [-11.3, -4.6, -0.3], "optB88-vdW": [-9.2, 1.0]}}}, "fastest_reaction_by_r²SCAN+rVV10_at_400_C": {"equation": "aniline → NHPh* + H*, by N–H scission", "doubts": ["Some of these results are doubtful; see the notes after them."], "sort": "scission of its N–H bond", "lengths_at_its_top_Å": {"N–H, parting": 1.4}, "bader_charge_of_the_gas's_atoms_at_its_end_e": -1.69, "reaction_energy_eV": {"r²SCAN+rVV10": -3.72, "rev-vdW-DF2": -3.34, "optB88-vdW": -3.16, "spread": "0.56 eV (15%)"}, "vibrations": "calculated", "log10_prefactor_per_second_at_400_C": 13.5, "notes_on_the_results": {"doubts": ["By r²SCAN+rVV10 at 400 °C its H could return within a second, so its rate holds only if that H is carried off.", "Its reaction energy is that of a lower form of the product, to which no way was calculated."]}}, "other_reactions": [{"equation": "aniline → C₆H₆N* + H*, by C–H scission", "r²SCAN+rVV10": {"reaction_energy_eV": -3.48}}]}, "HfO₂": {"whole_molecule": {"held_by": "1 bond between its N and the face's Hf and 1 hydrogen bond between its H and the face's O", "shortest_distances_Å": {"its N to the face's Hf": 2.45, "its H to the face's O": 1.93}, "bader_charge_of_the_bound_molecule_e": 0.05, "binding_energy_eV": {"r²SCAN+rVV10": -1.4, "rev-vdW-DF2": -1.18, "optB88-vdW": -1.42, "HSE06-D3(BJ)": -1.54, "ωB97M-V": -1.5, "spread": "0.36 eV (26%)"}, "vibrations": "calculated", "desorption": {"log10_prefactor_per_second_at_400_C": 18.1, "log10_rate_constant_per_second": {"r²SCAN+rVV10": [6.0, 8.7, 10.4], "rev-vdW-DF2": [8.1, 10.3, 11.7], "optB88-vdW": [5.8, 8.6, 10.3], "HSE06-D3(BJ)": [4.7, 7.7, 9.6], "ωB97M-V": [5.1, 8.0, 9.8], "spread": [3.4, 2.1]}}}, "fastest_reaction_by_r²SCAN+rVV10_at_400_C": {"equation": "OH* + aniline → NHPh* + H₂O", "sort": "condensation of its N–H with the face's O–H group", "lengths_at_its_top_Å": {"N–H, parting": 1.44, "H–O, forming": 1.11, "Hf–N, forming": 2.28}, "reaction_energy_with_the_by_product_in_the_gas_eV": {"r²SCAN+rVV10": 0.28, "rev-vdW-DF2": 0.39, "optB88-vdW": 0.29, "HSE06-D3(BJ)": 0.1, "ωB97M-V": 0.25, "spread": "0.29 eV (104%)"}, "desorption_barrier_of_the_by_product_eV": {"r²SCAN+rVV10": 0.63, "rev-vdW-DF2": 0.58, "optB88-vdW": 0.65, "HSE06-D3(BJ)": 0.58, "ωB97M-V": 0.6, "spread": "0.07 eV (11%)"}, "vibrations": "calculated", "log10_prefactor_per_second_at_400_C": 13.3}, "other_reactions": [{"equation": "aniline → aniline*, which only swaps a proton with the face", "doubts": ["Some of these results are doubtful; see the notes after them."], "r²SCAN+rVV10": {"reaction_energy_eV": -1.37}, "notes_on_the_results": {"doubts": ["At 400 °C its product mostly falls back.", "Its saddle is very loose, or another motion's.", "Bonds other than its own changed too, and the energies include that.", "Its product is the whole molecule again, so its energy is no scission's, and its rate is only that of the swap."]}}]}}, "inhibitor_layers": {"Mo(110)": {"form": "a layer of C₆H₆N from aniline, held by N–Mo and C–Mo bonds (aniline → C₆H₆N* + ½ H₂)", "molecules_in_the_cell": 4, "height_Å": 2.8, "bonds_to_the_face": {"N–Mo": {"for_each_molecule": 2.2, "mean_Å": 2.29}, "C–Mo": {"for_each_molecule": 9.5, "mean_Å": 2.43}}, "share_of_the_face_hidden_from_above": 0.93, "widest_opening_from_above_Å": 1.1, "widest_opening_with_one_missing_Å": 4.7, "energy_of_adding_the_first_eV": {"r²SCAN+rVV10": -3.3, "rev-vdW-DF2": -3.06, "optB88-vdW": -2.84, "spread": "0.46 eV (14%)"}, "loss_by_H₂": {"equation": "C₆H₆N* + H₂ → aniline + H*", "doubts": ["Some of these results are doubtful; see the notes after them."], "note": "In r²SCAN+rVV10 its top is crossed far faster than this, and the rate is set by the escape of what leaves.", "reaction_energy_with_the_by_product_adsorbed_eV": {"r²SCAN+rVV10": -0.27, "rev-vdW-DF2": -0.11, "optB88-vdW": -0.04, "spread": "0.23 eV (85%)"}, "reaction_energy_with_the_by_product_in_the_gas_eV": {"r²SCAN+rVV10": 2.42, "rev-vdW-DF2": 2.2, "optB88-vdW": 2.02, "spread": "0.40 eV (17%)"}, "the_same_with_the_product_settled_to_a_lower_form_which_the_rates_do_not_use_eV": {"r²SCAN+rVV10": 2.03, "rev-vdW-DF2": 1.83, "optB88-vdW": 1.66, "spread": "0.37 eV (18%)"}, "vibrations": "calculated", "notes_on_the_results": {"doubts": ["A stretch of its way has no located saddle, and a higher one may lie there.", "One of its bonds parts where no saddle was located, so its saddle is that of another stage.", "The layer is crowded, in that its weakest molecule gains 0.5 eV less than a lone one in r²SCAN+rVV10. Any one molecule's loss can relieve that, so a fast loss may only thin the layer."]}}}, "HfO₂": {"form": "a layer of C₆H₆N from aniline, held by N–Hf bonds, in place of some of the face's OH (aniline + OH* → C₆H₆N* + H₂O)", "molecules_in_the_cell": 5, "molecules_per_nm2": 4.2, "height_Å": 4.2, "bonds_to_the_face": {"N–Hf": {"for_each_molecule": 1.6, "mean_Å": 2.26}}, "share_of_the_face_hidden_from_above": 0.95, "widest_opening_from_above_Å": 1.2, "widest_opening_with_one_missing_Å": 2.3, "face's_protons_left_in_the_cell": {"O–H": 3}, "energy_of_adding_the_first_eV": {"r²SCAN+rVV10": 0.23, "rev-vdW-DF2": 0.34, "optB88-vdW": 0.24, "HSE06-D3(BJ)": 0.04, "ωB97M-V": 0.19, "spread": "0.30 eV (130%)"}, "loss_by_heat": {"equation": "C₆H₆N* + H* → aniline", "doubts": ["Some of these results are doubtful; see the notes after them."], "reaction_energy_with_the_by_product_in_the_gas_eV": {"r²SCAN+rVV10": 1.11, "rev-vdW-DF2": 0.84, "optB88-vdW": 1.06, "HSE06-D3(BJ)": 1.26, "ωB97M-V": 1.13, "spread": "0.42 eV (38%)"}, "vibrations": "calculated and estimated", "log10_rate_per_molecule_per_second": {"r²SCAN+rVV10": [4.8, 7.6, 9.0], "rev-vdW-DF2": [6.7, 8.4, 9.4], "optB88-vdW": [4.2, 7.2, 9.0], "HSE06-D3(BJ)": [3.6, 6.8, 8.6], "ωB97M-V": [3.7, 6.9, 8.7], "spread": [3.1, 1.6, 0.8]}, "notes_on_the_results": {"doubts": ["A stretch of its way has no located saddle, and a higher one may lie there.", "Its top has no imaginary vibration among the atoms that were moved, so it's very flat, or needs more of the face to move.", "The layer is crowded, in that its weakest molecule gains 0.5 eV less than a lone one in r²SCAN+rVV10. Any one molecule's loss can relieve that, so a fast loss may only thin the layer."]}}, "loss_by_H₂": {"equation": "C₆H₆N* + H₂ → aniline + H*", "doubts": ["Some of these results are doubtful; see the notes after them."], "reaction_energy_with_the_by_product_in_the_gas_eV": {"r²SCAN+rVV10": 1.56, "rev-vdW-DF2": 1.39, "optB88-vdW": 1.67, "HSE06-D3(BJ)": 1.59, "ωB97M-V": 1.56, "spread": "0.28 eV (18%)"}, "vibrations": "calculated", "notes_on_the_results": {"doubts": ["A path with a saddle 0.15 eV lower was passed over, for its poorer product or its other stages.", "The layer is crowded, in that its weakest molecule gains 0.5 eV less than a lone one in r²SCAN+rVV10. Any one molecule's loss can relieve that, so a fast loss may only thin the layer."]}}, "notes_on_the_results": {"doubts": ["At 200 °C, with the inhibitor at 100 Pa and what it gives off at 0.1 Pa, this layer's free energy is about 1.2 eV a cell above that of the clean face, by r²SCAN+rVV10 and a lone molecule's thermal terms. So it would fill only with more of the inhibitor, or less of that gas."]}}}, "precursor_on_a_full_layer": {"Mo(110)": {"cell": "1.54 nm², with 140 atoms in the slab and its layer, 2×2 k-points and a cutoff of 510 eV", "doubts": ["Some of these results are doubtful; see the notes after them."], "whole_molecule": {"held_by": "the charge that it has traded with the surface, with hydrogen bonding of its Cl to an inhibitor's H", "shortest_distances_Å": {"its Cl to an inhibitor's H": 2.27}, "height_of_its_Mo_above_the_undisturbed_layer's_highest_heavy_atom_Å": 3.3, "bader_charge_of_the_bound_molecule_e": -0.88, "binding_energy_eV": {"r²SCAN+rVV10": -2.32, "rev-vdW-DF2": -1.84, "optB88-vdW": -2.09, "spread": "0.48 eV (21%)"}, "vibrations": "estimated", "desorption": {"log10_prefactor_per_second_at_400_C": 16.8, "log10_rate_constant_per_second": {"r²SCAN+rVV10": [-4.1, 0.6, 3.5], "rev-vdW-DF2": [0.5, 4.1, 6.4], "optB88-vdW": [-2.0, 2.3, 4.9], "spread": [4.6, 3.5]}}}, "fastest_reaction_by_r²SCAN+rVV10_at_400_C": {"equation": "[C₆H₅N]H* + MoCl₅ → [C₆H₅N]MoCl₄* + HCl, where the inhibitor's group is in square brackets", "sort": "an attack at the inhibitor's own N–H", "lengths_at_its_top_Å": {"N–H, parting": 1.53, "H–Cl, forming": 1.43, "Mo–N, forming": 1.88}, "reaction_energy_with_the_by_product_in_the_gas_eV": {"r²SCAN+rVV10": -0.73, "rev-vdW-DF2": -0.54, "optB88-vdW": -0.74, "spread": "0.20 eV (27%)"}, "desorption_barrier_of_the_by_product_eV": {"r²SCAN+rVV10": 0.6, "rev-vdW-DF2": 0.57, "optB88-vdW": 0.63, "spread": "0.06 eV (10%)"}, "vibrations": "estimated", "log10_prefactor_per_second_at_400_C": 12.0}, "note_on_the_rates": "They take the molecule to wait as the bound ion, whose coverage isn't known. An empty site's rate, which is an upper limit, has a log10 of 2.3 at 400 °C in r²SCAN+rVV10.", "notes_on_the_results": {"doubts": ["The bound precursor is partly or wholly an ion, with no bond to the face or the layer. Such ions repel, so this binding holds only for about one to a cell, and doesn't show that they would fill the sites. No hybrid checked that transfer of charge, which semilocal functionals tend to overstate."]}}, "HfO₂": {"note": "These take the layer as given, though r²SCAN+rVV10 doesn't show it to stay at 250 or 400 or 550 °C.", "doubts": ["Some of these results are doubtful; see the notes after them."], "whole_molecule": {"held_by": "the charge that it has traded with the surface, with no bond or hydrogen bond, going by distances", "shortest_distances_Å": {"its Cl to an inhibitor's H": 2.75}, "height_of_its_Mo_above_the_undisturbed_layer's_highest_heavy_atom_Å": 1.0, "bader_charge_of_the_bound_molecule_e": -0.54, "binding_energy_eV": {"r²SCAN+rVV10": -0.94, "rev-vdW-DF2": -0.76, "optB88-vdW": -0.99, "HSE06-D3(BJ)": -1.0, "spread": "0.24 eV (26%)"}, "vibrations": "estimated", "desorption": {"log10_prefactor_per_second_at_400_C": 16.5, "log10_rate_constant_per_second": {"r²SCAN+rVV10": [8.9, 10.6, 11.7], "rev-vdW-DF2": [10.6, 12.0, 12.8], "optB88-vdW": [8.3, 10.2, 11.3], "HSE06-D3(BJ)": [8.3, 10.2, 11.3], "spread": [2.3, 1.8, 1.5]}}}, "other_reactions": [{"equation": "MoCl₅ → MoCl₄* + Cl*", "doubts": ["Some of these results are doubtful; see the notes after them."], "r²SCAN+rVV10": {"reaction_energy_eV": -0.18}, "notes_on_the_results": {"doubts": ["At 400 °C its product mostly falls back.", "Its saddle wasn't followed down to the reactants and the products.", "The search drew one of the face's own O atoms 2.3 Å up in the products, and the energies include that. No barrier to that was calculated.", "Other bonds changed too, or an inhibitor was pushed up, and the energies include that."]}}, {"equation": "O–H* + MoCl₅ → O–MoCl₄* + HCl", "doubts": ["Some of these results are doubtful; see the notes after them."], "r²SCAN+rVV10": {"reaction_energy_with_the_by_product_in_the_gas_eV": 0.56}, "notes_on_the_results": {"doubts": ["Other bonds changed too, or an inhibitor was pushed up, and the energies include that."]}}], "notes_on_the_results": {"doubts": ["The bound precursor is partly or wholly an ion, with no bond to the face or the layer. Such ions repel, so this binding holds only for about one to a cell, and doesn't show that they would fill the sites."]}}}, "precursor_on_a_layer_with_one_molecule_missing": {"Mo(110)": {"cell": "1.54 nm², with 127 atoms in the slab and its layer, 2×2 k-points and a cutoff of 510 eV", "not_searched": ["No further reaction was searched, since in the learned potential the precursor reacts freely with the face itself."], "whole_molecule": {"held_by": "bonding of its Mo to the face's Mo and bonding of its Cl to the face's Mo", "shortest_distances_Å": {"its Cl to the face's Mo": 2.48, "its Mo to the face's Mo": 2.53}, "height_of_its_Mo_above_the_undisturbed_layer's_highest_heavy_atom_Å": -0.2, "bader_charge_of_the_bound_molecule_e": -2.05, "binding_energy_eV": {"r²SCAN+rVV10": -6.45, "rev-vdW-DF2": -5.9, "optB88-vdW": -5.85, "spread": "0.60 eV (9%)"}, "vibrations": "estimated", "desorption": {"log10_prefactor_per_second_at_400_C": 18.1, "log10_rate_constant_per_second": {"r²SCAN+rVV10": [-42.8, -29.2, -20.6], "rev-vdW-DF2": [-37.5, -25.1, -17.2], "optB88-vdW": [-37.0, -24.7, -16.9], "spread": [5.8, 4.5, 3.7]}}}, "fastest_reaction_by_r²SCAN+rVV10_at_400_C": {"equation": "MoCl₅ → MoCl₄* + Cl*", "doubts": ["Some of these results are doubtful; see the notes after them."], "sort": "scission of its Mo–Cl bond", "vibrations": "from the clean face and estimated", "notes_on_the_results": {"doubts": ["No barrier was found on the path to its product, so its rate is an upper limit.", "That nothing hinders its way from the gas is the learned potential's finding alone."]}}}, "HfO₂": {"note": "These take the layer as given, though r²SCAN+rVV10 doesn't show it to stay at 250 or 400 or 550 °C.", "doubts": ["Some of these results are doubtful; see the notes after them."], "whole_molecule": {"held_by": "bonding of its Mo to the face's O, bonding of its Cl to the face's Hf, hydrogen bonding of its Cl to the face's H and hydrogen bonding of its Cl to an inhibitor's H", "shortest_distances_Å": {"its Cl to the face's Hf": 2.66, "its Mo to the face's O": 2.14}, "height_of_its_Mo_above_the_undisturbed_layer's_highest_heavy_atom_Å": -3.7, "bader_charge_of_the_bound_molecule_e": -0.93, "binding_energy_eV": {"r²SCAN+rVV10": -1.86, "rev-vdW-DF2": -1.16, "optB88-vdW": -1.59, "HSE06-D3(BJ)": -1.98, "spread": "0.82 eV (44%)"}, "vibrations": "estimated", "desorption": {"log10_prefactor_per_second_at_400_C": 19.4, "log10_rate_constant_per_second": {"r²SCAN+rVV10": [1.8, 5.7, 8.2], "rev-vdW-DF2": [8.5, 10.9, 12.4], "optB88-vdW": [4.3, 7.7, 9.8], "HSE06-D3(BJ)": [0.6, 4.8, 7.4], "spread": [7.9, 6.1, 5.0]}}}, "fastest_reaction_by_r²SCAN+rVV10_at_400_C": {"doubts": ["Some of these results are doubtful; see the notes after them."], "sort": "exchange of its Cl with the face's O–H", "lengths_at_its_top_Å": {"O–H, parting": 1.13, "H–Cl, forming": 1.61, "Mo–O, forming": 2.01}, "reaction_energy_with_the_by_product_in_the_gas_eV": {"r²SCAN+rVV10": -1.58, "rev-vdW-DF2": -1.03, "optB88-vdW": -1.36, "HSE06-D3(BJ)": -1.87, "spread": "0.84 eV (53%)"}, "desorption_barrier_of_the_by_product_eV": "The products lie under 0.1 eV higher apart than where the path ended, which may be a strained state.", "vibrations": "calculated and estimated", "log10_prefactor_per_second_at_400_C": 13.5, "notes_on_the_results": {"doubts": ["Other bonds changed too, or an inhibitor was pushed up, and the energies include that."]}}, "other_reactions": [{"doubts": ["Some of these results are doubtful; see the notes after them."], "r²SCAN+rVV10": {"reaction_energy_with_the_by_product_in_the_gas_eV": -0.86}, "notes_on_the_results": {"doubts": ["Other bonds changed too, or an inhibitor was pushed up, and the energies include that."]}}], "notes_on_the_results": {"doubts": ["Other bonds changed too, or an inhibitor was pushed up, and the energies include that.", "D3's coefficients for Mo switch near these structures, by a step of about 0.14 eV for each such atom, so HSE06-D3(BJ)'s values are less sure."]}}}, "comparison": {"about": "These are calculated steps on ideal slabs, and no forecast of whether or where a film grows, even where the methods agree. A rule that we built on such steps called 22 of 50 published cases of selective deposition rightly (44%), where always saying “no selectivity” gets 25. What follows comes from the same states as the rates above. The precursor's uptake is how often an empty site gains it for at least a second. Where the bound molecule stays that long, every collision is assumed to count, less any that a calculated saddle before that state turns back. Otherwise it's the collisions times the chance of its likeliest reaction that leaves its central atom there. It has a range where a product can fall back or carry that atom off, or where the whole molecule, if it ignored its neighbours, would fill most sites but leaves within a second, as the further step that uses that state up takes a second or no time. Where r²SCAN+rVV10 has a by-product leave within that second, its calculated exit is the further step, and gives no range. By our own criterion the inhibitor stays where a lone molecule takes the layer's form within 100 s at 100 Pa, and then can't return to the gas within a second. A form that loses an H to a metal, or an acidic one to a bare metallic nitride's N or a metal's adsorbed O (whose hop to the metal is assumed), stays instead unless it's over 0.2 eV uphill in free energy, with that H adsorbed or gone as H₂ at 0.1 Pa, and always where we lack the H's energy. The layer is then taken to be complete, unless heat removes one of its molecules, or takes one over the top of a scission on a metal (other than a β hydrogen's), within a second, which may only thin it, and the precursor then has no rate. Nor has it where a form that wouldn't last crosses such a top, or loses one of two fragments other than H, sooner than it returns to the gas. Otherwise, where no form stays the surface is taken to be clean, though a few molecules may still break there, and where only another form does, whose layer wasn't calculated, the precursor has no rate. A layer is full by our own cut-off on what a further molecule gains, and a missing molecule's site is as it was before the inhibitor came. Further bonds, cross-links and reactions of a molecule's leftover ligands are left out, and only a few sorts of loss were searched. A form that has given off a by-product is assumed not to return, though on a hydroxylated oxide it might, by taking a neighbouring OH's proton.", "the_inhibitor's_fate": {"Mo(110)": {"note": "These leave out its decomposition, which has no calculated rate.", "r²SCAN+rVV10": ["stays unless it decomposes", "stays unless it decomposes", "stays unless it decomposes"], "rev-vdW-DF2": ["stays unless it decomposes", "stays unless it decomposes", "stays unless it decomposes"], "optB88-vdW": ["stays unless it decomposes", "stays unless it decomposes", "stays unless it decomposes"]}, "HfO₂": {"r²SCAN+rVV10": ["thins or decomposes", "thins or decomposes", "thins or decomposes"], "rev-vdW-DF2": ["thins or decomposes", "thins or decomposes", "thins or decomposes"], "optB88-vdW": ["thins or decomposes", "thins or decomposes", "thins or decomposes"], "HSE06-D3(BJ)": ["thins or decomposes", "thins or decomposes", "thins or decomposes"], "ωB97M-V": ["thins or decomposes", "thins or decomposes", "thins or decomposes"]}}, "log10_of_the_precursor's_uptake_on_Mo(110)_over_that_on_HfO₂": {"without the inhibitor": {"r²SCAN+rVV10": [0.0, 0.0, 0.0], "rev-vdW-DF2": [0.0, 0.0, 0.0], "optB88-vdW": [0.0, 0.0, 0.0], "spread": [0.0, 0.0, 0.0]}}, "at_400_C": {"the inhibitor": "By r²SCAN+rVV10, on Mo(110) the inhibitor stays unless it decomposes, and on HfO₂ it thins or decomposes. On Mo(110) no rate is given for the layer's loss by heat. On HfO₂ heat removes a better-held molecule of the layer in very roughly 10^-8 s (C₆H₆N* + H* → aniline, +1.1 eV). What that leaves can differ from the calculated gap. The film's own surface is like Mo(110), so in this model further doses of the inhibitor would fare on the film as they do there.", "without the inhibitor": "By r²SCAN+rVV10, on Mo(110) the precursor binds by 6.8 eV and stays, and is assumed to be taken up at every collision, which is an upper limit, as any barrier on its way in is left out. On HfO₂ the precursor binds by 2.9 eV and stays, and is assumed to be taken up at every collision, which is an upper limit, as any barrier on its way in is left out. On HfO₂ the face has to rearrange to reach its bound state. Its calculated uptake is within tenfold on the two by all 3 methods. It's over 1 s⁻¹ on both by all 3 methods."}}, "run_times": {"about": "Measured hours of all the calculations that this pair draws on, most of which other records share. A card is a GPU.", "programs": ["dft", "dft", "PET-MAD-S 1.6.0", "simple-dftd3 1.7"], "r²SCAN+rVV10": {"core_hours": 1473.69, "card_hours": 0.94}, "rev-vdW-DF2": {"core_hours": 126.37}, "optB88-vdW": {"core_hours": 126.46}, "HSE06-D3(BJ)": {"core_hours": 0.74, "card_hours": 0.35}, "ωB97M-V": {"core_hours": 1.18, "card_hours": 0.46}, "searches, and other runs": {"core_hours": 559.97, "card_hours": 0.34}}}